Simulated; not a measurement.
{"formula": "SrNi2(AsO4)2", "space_group": "R-3", "property": "lattice thermal conductivity", "of": {"temperature_K": 300}, "method": {"name": "the phonons' Boltzmann equation with three-phonon, four-phonon and isotope scattering but none by spins, and wave-like tunnelling between branches, on forces from r²SCAN+U", "program": "The DFT code, and phono3py 4.13, with our own scripts for the force constants, the four-phonon rates and the isotopes' scattering", "known_error": "In our test of r²SCAN near 300 K on 44 crystals that are bonded in three dimensions, it lay typically 13% above single crystals' measured values and 50% above polycrystals', and one in ten was off by a factor of 2. None of those was a metal or a magnet, or held hydrogen. Our first tests had four-phonon rates from the quartic constants alone. With this record's method, on r²SCAN's or r²SCAN+rVV10's forces from the DFT code, 68 crystals' conductivities near 300 K lay a median of 12% above their measured values, and missed them by a factor of 1.3 on average. Most of those have no molecular ion."}, "notes": ["The crystal is taken as perfectly ordered, and any mixing of its elements on one kind of site, as in a solid solution, would usually lower the conductivity, and greatly if their masses differ widely.", "The conductivity is a mean over directions, for the perfect lattice as it is at 0 K, whether or not that survives to this temperature.", "The force constants were fitted to the forces in 54 randomly displaced supercells, with Born charges found by perturbation theory with PBEsol+U, on the crystal as relaxed in that, with a U of 6.2 eV on Ni.", "The strongest bonds set the cubic forces' share, which says little of a loosely held atom.", "The carriers' medians are weighted by the heat that each mode carries, and that of the free path needn't be the product of the other two. These medians follow whichever modes still carry the heat, so more scattering can raise them.", "Branches are counted from the lowest at each wavevector.", "The phonons' mesh has 729 wavevectors, and a listed mode's share of the heat is that of all its equivalent wavevectors together. The modes nearest Γ also stand for the longer waves that the mesh misses, so their shares, and those of the lowest frequencies, depend on the mesh. The four-phonon rates are sampled at random, so the lifetime and share of a mode that is scattered mostly that way can be far off.", "Tunnelling between branches is in the conductivity, and is left out of the shares of the heat and of the medians.", "The heat capacity and the diffusivity too are the vibrations' alone.", "Wavevectors q are in the reciprocal axes of the conventional cell.", "The remaining notes are on the crystal's structure and ground state.", "In our tests on oxides of divalent Mn or Ni, the gap in r²SCAN with a U was mostly too narrow, by up to 1.8 eV.", "r²SCAN+U can choose the wrong magnetic order, or give one to a crystal that really has none."], "values": {"conductivity_W_per_m_K": 1.8, "conductivity_by_axis_W_per_m_K": {"a": 2.1, "b": 2.1, "c": 1.2}, "isotopically_pure_conductivity_W_per_m_K": 1.8, "conductivity_in_100_nm_grains_W_per_m_K": 1.7, "conductivity_by_axis_within_one_100_nm_grain_W_per_m_K": {"a": 2.0, "b": 2.0, "c": 1.1}, "frequency_below_which_heat_is_carried_in_100_nm_grains_cm-1": {"50%": 112, "90%": 364}, "percent_of_heat_by_the_lowest_three_branches_in_100_nm_grains": 37, "lattice_thermal_diffusivity_mm2_per_s": 0.71, "isochoric_heat_capacity_MJ_per_m3_K": 2.56, "heat_carriers": {"median_free_path_nm": 2.1, "median_speed_km_per_s": 2.2, "median_lifetime_ps": 1.2, "percent_of_heat_capacity_that_carries_half_the_heat": 4.4}, "frequency_below_which_heat_is_carried_cm-1": {"50%": 104, "90%": 353}, "percent_of_heat_by_frequency_cm-1": {"0 to 50": 27, "50 to 100": 21, "100 to 150": 15, "150 to 200": 12, "200 to 250": 10, "250 to 300": 4, "300 to 350": 0, "350 to 400": 4, "400 to 450": 2, "over 450": 4}, "percent_of_heat_by_branch": {"1": 17, "2": 13, "3": 12, "4": 3, "5": 7, "6": 7, "7 to 39": 42}, "modes_that_carry_the_most_heat": [{"branch": 3, "at": "q = (1/9, 0, 0)", "equivalent_wavevectors": 6, "frequency_cm-1": 52, "speed_km_per_s": 5.5, "lifetime_ps": 3.8, "percent_of_heat": 3.7}, {"branch": 1, "at": "q = (0, 1/9, 1/3)", "equivalent_wavevectors": 6, "frequency_cm-1": 25, "speed_km_per_s": 2.6, "lifetime_ps": 21, "percent_of_heat": 3.6}, {"branch": 1, "at": "q = (1/9, 0, 0)", "equivalent_wavevectors": 6, "frequency_cm-1": 26, "speed_km_per_s": 3.0, "lifetime_ps": 9.9, "percent_of_heat": 2.9}, {"branch": 2, "at": "q = (1/9, 0, 0)", "equivalent_wavevectors": 6, "frequency_cm-1": 28, "speed_km_per_s": 3.1, "lifetime_ps": 8.2, "percent_of_heat": 2.5}, {"branch": 2, "at": "q = (0, 1/9, 1/3)", "equivalent_wavevectors": 6, "frequency_cm-1": 30, "speed_km_per_s": 2.8, "lifetime_ps": 9.9, "percent_of_heat": 2.0}, {"branch": 3, "at": "q = (0, 1/9, 1/3)", "equivalent_wavevectors": 6, "frequency_cm-1": 56, "speed_km_per_s": 5.2, "lifetime_ps": 2.7, "percent_of_heat": 1.9}, {"branch": 3, "at": "q = (1/9, 0, 1/3)", "equivalent_wavevectors": 6, "frequency_cm-1": 54, "speed_km_per_s": 5.1, "lifetime_ps": 2.5, "percent_of_heat": 1.7}, {"branch": 3, "at": "q = (0, 0, 1/3)", "equivalent_wavevectors": 2, "frequency_cm-1": 18, "speed_km_per_s": 3.5, "lifetime_ps": 19, "percent_of_heat": 1.3}], "heat_capacity_weighted_anharmonic_linewidth_percent_of_frequency": 3.7, "cubic_forces_at_classical_thermal_displacements_percent_of_harmonic": 16, "four_phonon_percent_of_heat_carrying_phonons_scattering": 21, "tunnelling_percent_of_conductivity": 22}, "structure": {"cell": {"a": 4.939, "c": 22.306}, "sites": [["Sr", "3a", 0, 0, 0], ["Ni", "6c", 0, 0, 0.17], ["As", "6c", 0, 0, 0.4216], ["O", "6c", 0, 0, 0.3474], ["O", "18f", 0.0113, 0.3308, 0.1123]], "relaxed_in": "r²SCAN+U (U = 2.4 eV on Ni)", "starting_structure": "a calculated one from the Open Quantum Materials Database"}, "ground_state": {"method": "r²SCAN+U", "program": "dft", "energy_above_hull_meV_per_atom": 5, "magnetic_order": "antiferromagnetic"}, "notes_on_the_results": {"notes": ["The isotopes' scattering is by Tamura's formula, with each atom's density of modes from our own sum over 25,641 wavevectors, in place of phono3py's widths.", "The four-phonon rates are our own sum of the golden rule. Beside the quartic constants, their amplitude has the cubic ones in second order, which cancel much of the quartic term where stiff bonds swing.", "Resonances, which the three-phonon rates already count, are subtracted from the four-phonon ones, and a rate that then falls below zero is set to zero.", "The forces are those of the antiferromagnetic state that was calculated, at 0 K. Its spins then have less symmetry than the crystal, so the fit averages the force constants over their domains, and misses the harmonic forces by 0.8%. Heat that the spins carry is left out, and so is their scattering of phonons. That scattering would lower the lattice's part, above all where the spins are disordered. In our test at 300 K, MnF₂, MnO and MnTe, and NiO and Fe₂O₃ with a U, came out at 0.7 to 1.4 times their measured conductivities, but Cr₂O₃ at 3.4 times.", "The conductivity along c may not be converged, since the mesh of phonons has no more wavevectors along c than the coarser one that checks it.", "The conductivity would be 27% higher without four-phonon scattering, and unchanged in the relaxation-time approximation.", "Our own correction for the longest sound waves, which phono3py's mesh samples poorly, gives 7% of the conductivity.", "The grains' walls are taken to scatter every phonon. The conductivity in grains includes 0.41 W/(m K) of tunnelling, which was calculated again with the walls' scattering added to the modes' widths. The values by axis within one grain include tunnelling.", "Tunnelling isn't calculated again for the mean values without four-phonon scattering and with one isotope of each element, but is held at 0.40 W/(m K).", "By the fitted force constants, the lowest optical mode at Γ is 67 cm⁻¹, moving the atoms mostly perpendicular to c, with 80% of its kinetic energy on Sr; and the lowest mode of the waves that double the cell, at q = (0, 0, 3/2), is 54 cm⁻¹, moving the atoms mostly perpendicular to c, with 96% of its kinetic energy on Sr. A mode can be low because its atoms are heavy, so these shares needn't show which atom is held most loosely.", "A separate calculation of its harmonic spectrum, by frozen waves, found no imaginary mode at its own wavevectors."]}, "run_times": {"this_property": ["Drawing of randomly displaced supercells: 2 s on 4 vCPUs (AMD EPYC).", "r²SCAN+U single point, 58 runs (spin-polarised): from 21 s (78 atoms, 4 k-points) to 2.8 min (104 atoms, 4 k-points) on 16 vCPUs, summing to 49 min.", "PBEsol+U single point (26 atoms, 36 k-points, spin-polarised): 9 s on 16 vCPUs (AMD EPYC).", "PBEsol+U single point (26 atoms, 128 k-points, spin-polarised): 4 s on one H100 GPU.", "PBEsol+U relaxation (26 atoms, 36 k-points, spin-polarised, 6 steps): 32 s on 4 vCPUs (Intel Xeon 6975P-C).", "PBEsol+U single point with band energies (26 atoms, 128 k-points, bands at 154 k-points, spin-polarised): 2.2 min on 4 vCPUs (Intel Xeon 6975P-C).", "PBEsol+U single point with band energies (26 atoms, 128 k-points, bands at 7 k-points, spin-polarised): 4 s on one H100 GPU.", "PBEsol+U DFPT permittivity and Born charges with their ground state (26 atoms, 36 k-points, further k-points of its own for the field's response, spin-polarised): 86 s on 16 vCPUs (AMD EPYC).", "phono3py and our own script, phonon Boltzmann transport with three-phonon scattering and randomly sampled four-phonon processes, after a fit of force constants to given forces (13 atoms, 729 three-phonon q-points): 12 min on 16 vCPUs (AMD EPYC).", "Together these used 17 vCPU-hours and 7 s of an H100."]}}